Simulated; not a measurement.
{"formula": "LaIrPdGe2", "space_group": "P4/nmm", "property": "electric field gradients and quadrupole couplings", "method": {"name": "r²SCAN", "program": "our DFT code", "known_error": "These runs use's own PAW data, which differ from the ground state's."}, "notes": ["The gradients are for atoms at rest. Vzz is the tensor's principal value of largest size. A coupling is the size of eQVzz/h, for the isotope's tabulated quadrupole moment Q (Stone, IAEA, INDC(NDS)-0833, 2021). A site's number counts its element's sites in the structure's order.", "Spin–orbit coupling is left out, which can move the gradients at and beside Ir. In our tests it moved some heavy elements' by next to nothing, and Bi's in Bi₂Se₃ by over half."], "caution": "Some of these results are doubtful; see the notes after them.", "structure": {"origin_choice": 2, "cell": {"a": 4.405, "c": 9.892}, "sites": [["La", "2c", 0.25, 0.25, 0.2574], ["Ir", "2c", 0.25, 0.25, 0.6223], ["Pd", "2a", 0.75, 0.25, 0], ["Ge", "2b", 0.75, 0.25, 0.5], ["Ge", "2c", 0.25, 0.25, 0.8681]], "relaxed_in": "r²SCAN", "starting_structure": "a calculated one from the Open Quantum Materials Database"}, "values": {"sites": {"La": {"Vzz_1e21_V_per_m2": 5.68, "asymmetry": 0.0, "isotope": "139La", "quadrupole_coupling_size_MHz": 28.3, "highest_NQR_line_MHz": 6.06}, "Ir": {"Vzz_1e21_V_per_m2": -0.02}, "Pd": {"Vzz_1e21_V_per_m2": 5.32, "asymmetry": 0.0, "isotope": "105Pd", "quadrupole_coupling_size_MHz": 84.9, "highest_NQR_line_MHz": 25.5}, "Ge1": {"Vzz_1e21_V_per_m2": -5.05, "asymmetry": 0.0, "isotope": "73Ge", "quadrupole_coupling_size_MHz": 23.9, "highest_NQR_line_MHz": 3.99}, "Ge2": {"Vzz_1e21_V_per_m2": -3.58, "asymmetry": 0.0, "isotope": "73Ge", "quadrupole_coupling_size_MHz": 16.9, "highest_NQR_line_MHz": 2.82}}}, "ground_state": {"method": "r²SCAN", "program": "our DFT code", "energy_above_hull_meV_per_atom": 0, "magnetic_order": "none"}, "notes_on_the_results": {"notes": ["At Ir, a coarser mesh of k-points changes the gradient by 171%.", "By Löwdin's projections in our DFT code, Ir's d orbitals hold 8.08 electrons, and dxy + dx²−y² − (dxz + dyz)/2 − dz² is −0.06, with z along the axis of Vzz. These counts move charge from anions to cations, so they compare only between sites with like neighbours, and to about 0.03 electron. A positive imbalance makes Vzz more positive, but uneven p orbitals, which aren't counted, often outweigh it.", "The gradient at Pd is what is left of large parts that cancel. In our repeats of gradients over 0.3 × 10²¹ V/m² that passed our other checks, our DFT code's and VASP's sizes differed by over a quarter at 3 of 36 sites of Pd.", "The gradient at Ir is less sure than the known error says.", "At La, Pd, Ge1 and Ge2, a coarser mesh of k-points may change the gradient by up to a quarter, or by 0.04 × 10²¹ V/m² where it is small.", "At Ir the asymmetry comes out as 0.00, with Vzz along c (towards a neighbouring Ge), and 191Ir's coupling and highest NQR line as 0.41 and 0.205 MHz. Only Vzz is given as a value, and it shows only that the gradient is near zero, since in a metal so small a one may be mostly the k-mesh's noise."]}, "run_times": {"this_property": ["Our DFT code, r²SCAN single point with electric field gradients (10 atoms, 2,028 k-points): 3.5 min on 4 vCPUs (Intel Xeon).", "Our DFT code, r²SCAN single point with electric field gradients on a coarser k-mesh as a check (10 atoms, 968 k-points): 73 s on 4 vCPUs (Intel Xeon).", "Our DFT code, r²SCAN single point (10 atoms, 486 k-points): 37 s on 4 vCPUs (AMD EPYC).", "Together these used 21 vCPU-minutes."]}}